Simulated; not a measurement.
{"formula": "ScTi2S4", "space_group": "C2/m", "property": "plasma frequency and Fermi velocity", "method": {"name": "r²SCAN", "program": "The DFT code and BoltzTraP2 26.3.1", "known_error": "In our tests on 28 metals, its plasma frequencies missed the measured ones by 13% in the median and were mostly too high, most of all in the magnets Fe and FeSn, at 1.7 and 2.6 times the measured."}, "notes": ["BoltzTraP2 interpolated the bands from 452 irreducible k-points. The sums over the Fermi surface are at 300 K, without spin–orbit coupling, averaged over magnetic domains. The plasma frequency is Drude's, unscreened. All electrons are taken to have one mean free path λ, which isn't calculated. Correlations that make electrons heavier are left out.", "These are the figures of the magnetic order that is given, and can change much with that order.", "The remaining notes are on the crystal's structure and ground state.", "Without a U, r²SCAN can turn an insulating sulfide or selenide with moments into a metal, as r²SCAN did GaV₄S₈ in our tests, though most such metals had no gap in HSE06 either.", "r²SCAN can give a metal moments that are too large, or that the real one lacks, and can choose the wrong order."], "caution": "The crystal's structure or ground state is in some doubt; see the notes after the results.", "values": {"plasma_frequency_eV": 2.03, "rms_fermi_velocity_1e5_m_per_s": 2.58, "resistivity_times_mean_free_path_1e-16_ohm_m2": 32.9, "lowest_plasma_frequency_eV": 1.38, "highest_plasma_frequency_eV": 2.4, "resistivity_times_mean_free_path_along_best_axis_1e-16_ohm_m2": 24.6, "resistivity_times_mean_free_path_along_worst_axis_1e-16_ohm_m2": 59.6}, "structure": {"cell": {"a": 13.409, "b": 3.496, "c": 6.08, "beta": 115.44}, "sites": [["Sc", "2a", 0, 0, 0], ["Ti", "4i", 0.2561, 0, 0.2884], ["S", "4i", 0.1227, 0, 0.4594], ["S", "4i", 0.3617, 0, 0.0185]], "relaxed_in": "r²SCAN", "starting_structure": "a calculated one from the Alexandria database"}, "ground_state": {"method": "r²SCAN", "program": "dft", "energy_above_hull_meV_per_atom": 49, "magnetic_order": "antiferromagnetic"}, "notes_on_the_results": {"notes": ["The plasma frequency is 2.40 eV along b, 2.18 at 21° from the normal to the ab plane and 1.38 at 2° from [10−1], with a root mean square of 2.03. On their own k-mesh, these sums have 0.44 states per eV and atom at the Fermi level.", "The resistivity times λ is 24.6 × 10⁻¹⁶ Ω m² along b, 29.7 at 16° from the normal to the ab plane and 59.6 at 16° from a, with a harmonic mean of 32.9.", "The remaining notes are on the crystal's structure and ground state.", "In its magnetic order, a distortion strains the crystal by up to 0.3% and shifts atoms by up to 0.03 Å, which is averaged out in the structure that is given."]}, "run_times": {"this_property": ["r²SCAN single point with band energies, 3 runs (14 atoms, 384 k-points, spin-polarised): from 52 s (bands at 170 k-points) to 91 s (bands at 320 k-points) on 16 vCPUs (AMD EPYC), summing to 3.6 min.", "BoltzTraP2, band interpolation and Boltzmann transport, 2 runs (14 atoms, 10 bands): 4 s (170 irreducible k-points) and 4 s (452 irreducible k-points) on 4 vCPUs.", "Together these used 58 vCPU-minutes."]}}